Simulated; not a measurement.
{"material": "I4₁/amd YSi₂(001) on R-3c Zr₃O(10-11)", "family": "joints between two conductors", "design": {"substrate": "Zr3O", "film": "YSi2", "fit": 1}, "method": "One abrupt interface between two stoichiometric slabs in vacuum, at 0 K, with the film strained to the substrate. Indices are on the axes of each space group's standard setting. Each crystal was relaxed beforehand in r²SCAN+rVV10 in VASP. The learned potential PET-MAD ranked its faces and endings, and with D3 chose the arrangement, and but for magnetic metals and some other magnets set the film's thinning and inner displacements and each slab's far face, which DFT holds as they are. r²SCAN+rVV10 in our DFT code (PAW, 480 eV, dipole correction) relaxed up to 6 Å on each side of the interface, and the same atoms of each slab alone, for up to three pairs of endings. The values are those of the pair with the highest work of separation less the cost of its two cuts, which is the potential's less what the bare slabs gain in DFT.", "check_against_measurements": {"summary": "The works were compared with published values for 30 pairs. The 6 pairs of solid elements, whose values rest on estimated surface energies, were 0.27 J/m² off (root mean square), but the 24 of a metal on a carbide, nitride or boride, mostly measured as liquid drops and then raised by 28% (the median by which the solid metals' calculated surface energies exceed their liquids' measured surface tensions), were 1.3 J/m² too high on average, and their differences hardly beat predicting none (1.15 against 1.26 J/m²). The work functions of 41 faces, nearly all of elements, were 0.31 eV off, and 0.11 eV too low on average. Works between other compounds, and the distance, are unchecked. About a fifth of the library was added after this comparison: most of its magnets, ordered alloys and semimetals, every crystal of over 24 atoms, and those with Pr, Nd or a noble gas.", "properties": {"work of separation": {"bar": "missed, with an error in a change of 1.18 J/m², against a bar of 0.45 and 1.44 for predicting no change", "least_change_taken_as_resolved": "1.45 J/m²"}, "contact potential": {"bar": "missed, with an error in a change of 0.41 eV, against a bar of 0.30 and 0.82 for predicting no change", "least_change_taken_as_resolved": "0.45 eV"}}}, "warnings": ["Nothing tests how far the two crystals would react in time, or whether this interface could be grown. Other faces, endings or oxygen contents can give very different values."], "caution": "Some of these results are doubtful; see the notes after them.", "substrate": {"formula": "Zr3O", "space_group": "R-3c", "lattice_lengths_A": [5.644, 5.644, 15.541], "face": "(10-11)", "cells_in_the_ending": 1, "outer_planes_before_relaxing": "Zr, Zr at 0.7 Å, O at 1.2 Å, Zr at 1.6 Å", "on_the_relaxed_bare_face": "each element's outermost atom lies at a depth of 0.0 Å for Zr and 0.9 Å for O", "bare_work_function_eV": 3.21}, "film": {"formula": "YSi2", "space_group": "I4_1/amd", "lattice_lengths_A": [3.953, 3.953, 14.593], "face": "(001)", "cells_in_the_ending": 1, "outer_planes_before_relaxing": "Si, Y at 1.2 Å, Si at 2.4 Å", "on_the_relaxed_bare_face": "each element's outermost atom lies at a depth of 0.0 Å for Si and 1.1 Å for Y", "note": "The lattice lengths are the unstrained crystal's, and the bare levels the strained film's.", "bare_work_function_eV": 4.52}, "fit": "4 cells of YSi₂(001) on 2 of Zr₃O(10-11), with [1-10] along [1-210], in 61.3 Å² and 88 atoms; the film is strained by +1.0% and −2.9% in the plane and +1.5% along its normal", "values": {"work_of_separation_J_per_m2": 3.39, "shortest_distance_across_A": 2.64, "contact_potential_eV": 1.31}, "standard_errors": {}, "definitions": {"work_of_separation_J_per_m2": "The energy to part the interface into two relaxed slabs, with the film still strained.", "shortest_distance_across_A": "The shortest distance between an atom of the substrate and one of the film.", "contact_potential_eV": "The film's work function less the substrate's, on the bare faces that join."}, "search": ["the learned potential PET-MAD, with D3's dispersion, relaxed 48 placings of 3 pairs of endings, and has a work of separation of 3.00 J/m² for this one", "Zr₃O ends, before relaxing and in one cell of its face, in Zr, Zr at 0.7 Å, O at 1.2 Å, Zr at 1.6 Å", "YSi₂ ends, before relaxing and in one cell of its face, in Si, Y at 1.2 Å, Si at 2.4 Å"], "other_endings": ["in the same DFT with Zr₃O ending in O, Zr at 0.4 Å, Zr at 1.2 Å, Zr at 1.9 Å, which ranks 0.27 J/m² behind: contact potential +0.83 eV and work of separation 3.28 J/m², with a bare work function of 3.69 eV for Zr₃O and Y–O nearest across (its joined cell's furthest atom, of Si, moved 1.92 Å; less sure, for a rearranged joined cell and the start of a reaction or of mixing)", "in the same DFT with Zr₃O ending in Zr, O at 0.4 Å, Zr at 0.9 Å, Zr at 1.6 Å, which ranks 0.73 J/m² behind: contact potential +1.41 eV and work of separation 2.67 J/m², with a bare work function of 3.11 eV for Zr₃O and Si–Zr nearest across (its joined cell's furthest atom, of Si, moved 2.08 Å; less sure, for a rearranged joined cell)"], "bonding": "shortest distance across 2.64 Å (Si–Zr, the film's atom first); contacts within 1.17 times their covalent radii and 0.7 Å of both atoms' shortest: Si–Zr 22.8 per nm² at 2.64–3.32 Å", "structure": {"cell_A": [[5.644, 0.0, 0.0], [0.0, 10.861, 0.0], [0.0, 0.0, 38.4]], "symbols": "Zr O Zr Zr Zr O Zr Zr Zr O Zr Zr Zr O Zr Zr Zr O Zr Zr Zr O Zr Zr Zr O Zr Zr Zr O Zr Zr Zr O Zr Zr Zr O Zr Zr Si Y Si Si Y Si Si Y Si Si Y Si Si Y Si Si Y Si Si Y Si Si Y Si Si Y Si Si Y Si Si Y Si Si Y Si Si Y Si Si Y Si Si Y Si Si Y Si", "substrate_atoms": 40, "positions_from_the_learned_potential_A": [[4.6, 0.13, 6.62], [5.62, 4.53, 6.84], [3.95, 3.26, 7.25], [1.94, 0.75, 7.96], [1.0, 3.66, 8.68], [2.86, 2.5, 9.1], [4.66, 1.28, 9.53], [3.72, 4.24, 10.25], [1.86, 1.76, 11.02], [5.64, 0.52, 11.43], [0.95, 4.73, 11.84], [4.75, 2.25, 12.58], [3.76, 5.21, 13.38], [5.62, 3.98, 13.76], [1.85, 2.73, 14.11], [3.73, 0.31, 14.95], [4.71, 3.23, 15.71], [2.84, 2.11, 16.03], [1.13, 0.78, 16.57], [1.79, 3.76, 17.0], [1.78, 5.56, 6.62], [2.8, 9.96, 6.84], [1.13, 8.69, 7.25], [4.76, 6.18, 7.96], [3.82, 9.09, 8.68], [0.03, 7.93, 9.1], [1.84, 6.71, 9.53], [0.9, 9.67, 10.25], [4.68, 7.19, 11.02], [2.82, 5.95, 11.43], [3.79, 10.17, 11.87], [1.95, 7.71, 12.54], [0.96, 10.61, 13.4], [2.86, 9.42, 13.76], [4.73, 8.16, 14.14], [0.95, 5.69, 14.85], [2.05, 8.56, 15.67], [0.21, 7.47, 15.9], [4.24, 6.18, 16.74], [4.91, 9.2, 17.0], [1.62, 6.25, 31.78], [1.62, 8.97, 30.67], [1.63, 6.25, 29.49], [3.03, 7.62, 28.22], [0.21, 7.62, 27.02], [3.03, 7.62, 25.9], [1.62, 8.97, 24.61], [1.62, 6.26, 23.47], [1.71, 9.03, 22.24], [0.24, 7.63, 21.1], [3.06, 7.61, 19.87], [0.22, 7.52, 18.8], [1.62, 0.82, 31.78], [1.62, 3.54, 30.67], [1.63, 0.82, 29.49], [3.03, 2.19, 28.22], [0.21, 2.19, 27.02], [3.03, 2.19, 25.9], [1.62, 3.54, 24.61], [1.6, 0.83, 23.45], [1.56, 3.49, 22.25], [0.11, 2.19, 20.95], [2.91, 2.16, 19.86], [0.08, 2.28, 18.51], [4.44, 3.54, 31.78], [4.44, 6.25, 30.67], [4.45, 3.54, 29.49], [0.21, 4.9, 28.22], [3.03, 4.9, 27.02], [0.21, 4.9, 25.9], [4.44, 6.26, 24.61], [4.43, 3.53, 23.47], [4.46, 6.27, 22.3], [3.03, 4.89, 21.12], [0.24, 4.9, 19.96], [3.14, 4.89, 18.83], [4.44, 8.97, 31.78], [4.44, 0.82, 30.67], [4.45, 8.97, 29.49], [0.21, 10.33, 28.22], [3.03, 10.33, 27.02], [0.21, 10.33, 25.9], [4.44, 0.83, 24.61], [4.45, 8.99, 23.47], [4.36, 0.8, 22.22], [3.02, 10.32, 20.73], [0.21, 10.34, 19.94], [2.58, 10.02, 18.1]], "relaxed_positions_A": [[4.6, 0.13, 6.62], [5.62, 4.53, 6.84], [3.95, 3.26, 7.25], [1.94, 0.75, 7.96], [1.0, 3.66, 8.68], [2.86, 2.5, 9.1], [4.66, 1.28, 9.53], [3.72, 4.24, 10.25], [1.86, 1.76, 11.02], [5.64, 0.52, 11.43], [0.96, 4.71, 11.87], [4.74, 2.24, 12.59], [3.77, 5.19, 13.38], [5.65, 3.93, 13.78], [1.85, 2.67, 14.23], [3.79, 0.22, 14.97], [4.72, 3.15, 15.67], [2.88, 2.04, 16.07], [1.4, 0.64, 16.92], [1.8, 3.73, 17.21], [1.78, 5.56, 6.62], [2.8, 9.96, 6.84], [1.13, 8.69, 7.25], [4.76, 6.18, 7.96], [3.82, 9.09, 8.68], [0.03, 7.93, 9.1], [1.84, 6.71, 9.53], [0.9, 9.67, 10.25], [4.68, 7.19, 11.02], [2.82, 5.95, 11.43], [3.79, 10.16, 11.87], [1.93, 7.69, 12.54], [0.96, 10.64, 13.38], [2.86, 9.41, 13.75], [4.7, 8.13, 14.16], [0.96, 5.61, 14.91], [1.93, 8.51, 15.53], [0.09, 7.44, 15.93], [4.21, 6.13, 16.77], [4.66, 9.14, 17.18], [1.6, 6.31, 32.01], [1.61, 9.03, 30.9], [1.61, 6.31, 29.72], [3.01, 7.68, 28.45], [0.19, 7.68, 27.25], [3.02, 7.68, 26.13], [1.6, 9.03, 24.84], [1.58, 6.31, 23.75], [2.88, 10.27, 21.48], [0.3, 7.79, 21.51], [3.03, 7.69, 20.29], [0.16, 7.46, 19.09], [1.6, 0.88, 32.01], [1.61, 3.6, 30.9], [1.61, 0.88, 29.72], [3.01, 2.25, 28.45], [0.19, 2.25, 27.25], [3.02, 2.24, 26.13], [1.6, 3.6, 24.84], [1.62, 0.89, 23.74], [1.67, 3.61, 22.52], [0.22, 2.24, 21.27], [3.01, 2.22, 20.31], [0.18, 2.2, 18.8], [4.42, 3.6, 32.01], [4.43, 6.31, 30.9], [4.43, 3.6, 29.72], [0.19, 4.96, 28.45], [3.01, 4.96, 27.25], [0.19, 4.96, 26.13], [4.42, 6.32, 24.84], [4.43, 3.61, 23.69], [4.34, 6.35, 22.5], [3.01, 4.95, 21.1], [0.2, 4.97, 20.42], [4.31, 3.95, 18.31], [4.42, 9.03, 32.01], [4.43, 0.88, 30.9], [4.43, 9.03, 29.72], [0.19, 10.39, 28.45], [3.01, 10.39, 27.25], [0.19, 10.39, 26.13], [4.42, 0.89, 24.84], [4.42, 9.03, 23.79], [4.46, 0.83, 22.51], [3.16, 10.57, 19.02], [0.19, 10.39, 20.26], [1.71, 8.99, 18.11]], "largest_force_eV_per_A": 0.027}, "notes_on_the_results": {"warnings": ["The joined cell has rearranged, moving an atom of Si in YSi₂ by 2.1 Å, and another search could end elsewhere."]}, "run_times": ["structure search with the learned potential PET-MAD and D3 (88 atoms): 185 s on 16 vCPUs (AMD EPYC).", "r²SCAN+rVV10 relaxation of a slab in our DFT code, 7 runs (40 to 88 atoms): 59 to 731 s each on 16 vCPUs (Intel Xeon).", "r²SCAN+rVV10 single point of a slab in our DFT code, 7 runs (40 to 88 atoms): 32 to 333 s each on 16 vCPUs (AMD EPYC, Intel Xeon)."]}